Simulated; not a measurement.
{"formula": "Ta6FeRu", "space_group": "I4/mmm", "property": "Bader charges", "method": {"name": "r²SCAN, with Bader's analysis of the density", "program": "our DFT code", "known_error": "In our tests on over 100 crystals, our DFT code's and VASP's mean charges of an element differed by 0.01 e in the median, and by about 0.3 e at most, in perchlorates, where our DFT code's match a calculation with all the electrons."}, "notes": ["Sites are numbered by element in the order of the structure's list, and are given only where an element's atoms differ by 0.05 e or more.", "A Bader charge is not an oxidation state: in a salt it's usually smaller, and in an alloy it also counts how the atoms share the space.", "Our own script averages the atoms' charges, and gives any maximum of the density on a bond between two like atoms of a non-metal or metalloid to those atoms.", "Electrons between the atoms, as in an electride, count as an atom's unless the density has a maximum there.", "The values leave out spin–orbit coupling.", "The remaining notes are on the crystal's structure and ground state.", "r²SCAN puts the magnetic metals Cr, Fe and Co too low in energy beside many of their compounds, so one that has been made can seem unstable, most of all where that element is among its competing phases.", "r²SCAN can give a metal moments that are too large, or that the real one lacks, and can choose the wrong order."], "values": {"mean_charges_e": {"Ta": 0.34, "Fe": -0.57, "Ru": -1.45}, "charges_of_unlike_sites_e": {"Ta1": 0.06, "Ta2": 0.48}, "mean_basin_volumes_Å3": {"Ta": 16.5, "Fe": 14.4, "Ru": 19.5}}, "structure": {"cell": {"a": 4.512, "c": 13.041}, "sites": [["Ta", "4e", 0, 0, 0.2491], ["Ta", "8g", 0, 0.5, 0.1188], ["Fe", "2a", 0, 0, 0], ["Ru", "2b", 0, 0, 0.5]], "relaxed_in": "r²SCAN", "starting_structure": "a calculated one from the Alexandria database"}, "ground_state": {"method": "r²SCAN", "program": "our DFT code", "energy_above_hull_meV_per_atom": 38, "magnetic_order": "antiferromagnetic"}, "run_times": {"this_property": ["Our DFT code, r²SCAN single point with Bader charges (16 atoms, 392 k-points, spin-polarised): 64 s on 16 vCPUs (AMD EPYC)."]}}